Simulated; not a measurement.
{"formula": "PbN2I2", "space_group": "C2/m", "property": "refractive index and optical absorption", "method": {"name": "r²SCAN with spin–orbit coupling, by independent particles, with the shift that would give HSE06's gap without the coupling, and without excitons, local fields or phonons", "program": "dft", "known_error": "In our tests it missed 15 measured gaps of compounds of Tl, Pb or Bi by 0.4 eV on average, mostly too low, and eight refractive indices were 4% too high."}, "notes": ["Each transition is smeared by 0.1 eV, which limits how well an onset is placed.", "Local fields would lower the index and the absorption most for light polarised perpendicular to its layers. In our tests on four layered semiconductors, that index less the one within the layers was 0.2 to 0.6 too high, so a large birefringence may be half the real one, and a small one many times too small or of the wrong sign.", "In our tests on five halides of Tl or Pb, HSE06's gap with the coupling was 0.4 to 1.0 eV narrower than the measured one.", "The remaining notes are on the crystal's structure and ground state.", "Without spin–orbit coupling, the gap in r²SCAN+rVV10 of a halide of Tl or Pb is typically about 10% too narrow.", "With spin–orbit coupling a gap in r²SCAN+rVV10 is usually too narrow, so it needn't be nearer the real one than the gap without."], "caution": "The crystal's structure or ground state is in some doubt; see the notes after the results.", "values": {"refractive_index_at_long_wavelengths": 2.24, "electronic_permittivity": 5.01, "refractive_index_at_589_nm": 2.49, "refractive_index_at_589_nm_by_polarisation": {"along c": 2.33, "along b": 2.55, "along a": 2.58}, "birefringence_at_long_wavelengths": 0.142, "birefringence_at_589_nm": 0.25, "abbe_number": null, "onset_of_direct_absorption_at_1_per_μm_eV": 2.64, "onset_above_band_gap_eV": 0.19, "onset_of_direct_absorption_at_10_per_μm_eV": 2.7, "direct_absorption_at_589_nm_per_μm": 0, "efficiency_of_an_ideal_solar_cell_0.5_μm_thick_by_direct_absorption_percent": 9.0}, "structure": {"cell": {"a": 7.828, "b": 4.553, "c": 9.956, "beta": 91.01}, "sites": [["Pb", "2a", 0, 0, 0], ["N", "4i", 0.069, 0, 0.51], ["I", "4i", 0.3386, 0, 0.1905]], "relaxed_in": "r²SCAN+rVV10", "starting_structure": "a calculated one from the Alexandria database"}, "ground_state": {"method": "r²SCAN+rVV10", "program": "dft", "energy_above_hull_meV_per_atom": 16, "magnetic_order": "none"}, "notes_on_the_results": {"notes": ["Every transition is moved up by 0.34 eV, which without the coupling would make the least direct gap 3.59 eV, as in HSE06. The coupling narrows r²SCAN's least direct gap by 0.95 eV, to 2.30 eV, which the shift makes 2.64 eV. It narrows r²SCAN's band gap by 0.86 eV, and the same change turns the 3.31 eV in HSE06 into 2.45 eV.", "The polarisations' onsets lie close together: their spread, from where one reaches 1 per μm to where all do, is 0.02 eV.", "Up to 10 eV, the mean ε₂, smoothed by 0.1 eV, has peaks of 8.6 at 3.9 eV, 6.3 at 4.8 eV, 8.0 at 5.3 eV and 2.4 at 8.2 eV.", "The mean index rises by 0.4210 from 656 to 486 nm, for an Abbe number of 3.5, which doesn't count, since the crystal absorbs at or near those wavelengths.", "Sunlight (AM1.5G) offers 6.8 mA/cm² above the band gap of 2.45 eV, of which a film 500 nm thick on a mirror, with no reflection at its front, absorbs 4.6 by direct transitions. With only the radiative loss of a perfect absorber with that gap, a film's efficiency would be 9.0%.", "Without the coupling, by the same functional and shift, absorption would reach 1 per μm at 3.59 eV, which is 0.28 eV above its band gap of 3.31 eV; the spread between polarisations would be 0.10 eV; the index at 589 nm would be 2.29; the Abbe number would be 11.0; a film's efficiency would be 0.8%.", "The remaining notes are on the crystal's structure and ground state.", "The crystal's relaxation moved far from the starting structure."]}, "run_times": {"this_property": ["r²SCAN single point, 2 runs (5 atoms): 8 s (50 k-points) and 17 s (216 k-points) on 4 vCPUs (Intel Xeon).", "r²SCAN single point with band energies, 3 runs (5 atoms, 50 k-points): from 8 s (bands at 20 k-points) to 15 s (bands at 104 k-points) on 4 vCPUs (Intel Xeon), summing to 36 s.", "HSE06 single point with band energies (5 atoms, 50 k-points, bands at 4 k-points): 8 s on 16 vCPUs (Intel Xeon).", "r²SCAN+SOC single point with band energies (5 atoms, 50 k-points, with a search for the band edges over many further k-points): 4 s on 16 vCPUs (AMD EPYC).", "r²SCAN+SOC single point with independent-particle optics (5 atoms, 144 k-points, 3,888-point k-mesh for the optics, 120 bands): 6.3 min on 16 vCPUs (Intel Xeon).", "r²SCAN single point with independent-particle optics (5 atoms, 144 k-points, 3,888-point k-mesh for the optics, 60 bands): 20 s on 16 vCPUs (AMD EPYC).", "r²SCAN single point with independent-particle optics (5 atoms, 108 k-points, 60 bands, k·p interpolation between the k-points): 33 s on 4 vCPUs (Intel Xeon).", "Together these used 1.9 vCPU-hours."]}}